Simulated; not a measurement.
{"formula": "Ba2NCl", "space_group": "R-3m", "property": "Bader charges", "method": {"name": "r²SCAN+rVV10, with Bader's analysis of the density", "program": "our DFT code", "known_error": "In our tests on over 100 crystals, our DFT code's and VASP's mean charges of an element differed by 0.01 e in the median, and by about 0.3 e at most, in perchlorates, where our DFT code's match a calculation with all the electrons."}, "notes": ["A Bader charge is not an oxidation state: in a salt it's usually smaller, and in an alloy it also counts how the atoms share the space.", "Our own script averages the atoms' charges, and gives any maximum of the density on a bond between two like atoms of a non-metal or metalloid to those atoms.", "The remaining notes are on the crystal's structure and ground state.", "The gap in r²SCAN+rVV10 is typically 20 to 30% too narrow, by our tests."], "structure": {"cell": {"a": 4.075, "c": 22.747}, "sites": [["Ba", "6c", 0, 0, 0.2686], ["N", "3a", 0, 0, 0], ["Cl", "3b", 0, 0, 0.5]], "relaxed_in": "r²SCAN+rVV10", "starting_structure": "a calculated one from the Materials Project"}, "values": {"mean_charges_e": {"Ba": 1.36, "N": -1.86, "Cl": -0.85}, "mean_basin_volumes_Å3": {"Ba": 27.4, "N": 21.3, "Cl": 33.0}}, "ground_state": {"method": "r²SCAN+rVV10", "program": "our DFT code", "energy_above_hull_meV_per_atom": 0, "magnetic_order": "none"}, "run_times": {"this_property": ["Our DFT code, r²SCAN+rVV10 single point with Bader charges (4 atoms, 392 k-points): 9 s on 4 vCPUs (AMD EPYC)."]}}